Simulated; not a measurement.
{"formula": "LiPb2MnO6", "space_group": "R3", "property": "relaxed structure and formation energy", "method": {"name": "r²SCAN", "program": "dft", "known_error": "On oxides and halides in our tests, it missed measured formation enthalpies by 0.07 eV per atom and volumes by 1% on average. Its competing phases and elements may have used any of our builds. Put on one zero, their energies agreed within 0.13 meV per atom in nine of ten, but about one magnetic run in fifty ended in another state."}, "notes": ["The values with spin–orbit coupling rest on a further run, with no atom moved and the spins started along c. All the others leave it out. In our tests on four compounds of Pb, formation energies lay 0.12 eV per atom below measured enthalpies on average without the coupling, and 0.03 below with it.", "The hull is built from a list of measured and predicted phases of these elements, in the same method. Most of those were relaxed by a learned potential and then loosely by DFT, which in a few left the potential's cell as it was.", "In our tests the cohesive energies of 22 transition metals missed by 0.4 eV per atom on average, and a compound carries its elements' errors in proportion.", "Without spin–orbit coupling, which lowers free atoms of Tl, Pb, Bi and Po, the cohesive energy is too high.", "The states at the Fermi level are averaged over about 0.1 eV.", "A label such as Pb1 counts that element's sites, in the structure's order.", "Our list of phases has no other structure of this formula, so none was compared.", "Without a U, r²SCAN can turn an insulating oxide or halide with moments into a metal.", "r²SCAN can give a metal moments that are too large, or that the real one lacks, and can choose the wrong order."], "structure": {"cell": {"a": 5.366, "c": 14.303}, "sites": [["Li", "3a", 0, 0, 0], ["Pb", "3a", 0, 0, 0.2272], ["Pb", "3a", 0, 0, 0.7415], ["Mn", "3a", 0, 0, 0.5257], ["O", "9b", 0.0251, 0.2948, 0.6104], ["O", "9b", 0.0823, 0.7357, 0.1224]], "relaxed_in": "r²SCAN", "before_relaxation": {"source": "a calculated one from the Alexandria database", "space_group": "R3", "cell": {"a": 5.456, "c": 14.844}, "sites": [["Li", "3a", 0, 0, 0], ["Pb", "3a", 0, 0, 0.2298], ["Pb", "3a", 0, 0, 0.745], ["Mn", "3a", 0, 0, 0.5348], ["O", "9b", 0.0185, 0.2928, 0.6178], ["O", "9b", 0.0742, 0.7277, 0.1315]]}}, "values": {"formation_energy_eV_per_atom": -1.488, "energy_above_hull_meV_per_atom": 64, "cohesive_energy_eV_per_atom": 4.24, "band_gap_eV": 0.0, "states_at_fermi_level_per_eV_per_atom": 0.1, "unenhanced_sommerfeld_coefficient_mJ_per_K2_per_mol_of_atoms": 0.24, "density_g_per_cm3": 7.99, "volume_Å3_per_atom": 11.89, "magnetic_order": "ferromagnetic", "kind_of_order_is_decided_in_this_method": true, "net_moment_μB_per_formula_unit": 2.18, "formation_energy_with_spin_orbit_eV_per_atom": -1.435, "band_gap_with_spin_orbit_eV": 0.0, "states_at_fermi_level_with_spin_orbit_per_eV_per_atom": 0.1, "dimensions_of_bonding": 3, "is_polar": true, "nearest_neighbours_Å": {"Mn–O": 1.86, "Li–O": 2.02, "Pb–O": 2.16}, "neighbours": {"Li": "6 O (3 at 2.02 and 3 at 2.43 Å) [LiO₆ octahedron, uneven bonds, angles 74 to 105°]", "Pb1": "6 O (3 at 2.16 and 3 at 2.25 Å)", "Pb2": "6 O (3 at 2.30 and 3 at 2.41 Å)", "Mn": "6 O (3 at 1.86 and 3 at 1.94 Å) [MnO₆ octahedron, angles 85 to 95°]", "O1": "1 Mn at 1.94 Å, 1 Li at 2.02 Å and 2 Pb at 2.16 and 2.41 Å", "O2": "1 Mn at 1.86 Å, 2 Pb at 2.25 and 2.30 Å and 1 Li at 2.43 Å"}, "shortest_distances_of_other_pairs_Å": {"Pb–Mn": 3.09, "Li–Pb": 3.25, "Li–Mn": 3.7, "Pb–Pb": 3.79}, "lowest_mixture_of_other_formulas": [{"formula": "PbO2", "space_group": "P4_2/mnm", "share_of_atoms": 0.45, "formation_energy_eV_per_atom": -0.964, "structure_is_from": "the Materials Project"}, {"formula": "Li2MnO3", "space_group": "C2/m", "share_of_atoms": 0.3, "formation_energy_eV_per_atom": -2.255, "structure_is_from": "the Materials Project"}, {"formula": "PbMnO3", "space_group": "R-3", "share_of_atoms": 0.25, "formation_energy_eV_per_atom": -1.769, "structure_is_from": "Alexandria"}], "energy_above_that_mixture_meV_per_atom": 64}, "notes_on_the_results": {"notes": ["DFT reaches this structure both by itself and after a learned potential has taken the relaxation's first steps. No distortion of lower symmetry was looked for, except any that an order of spins or orbitals brings, so the crystal may be unstable against one.", "Through its 6 O, Li shares a face with 1 Pb, edges with 3 Pb, and corners with 3 Pb and 6 Mn. Through its 6 O, Pb1 shares a face with 1 Li, edges with 3 Mn, and corners with 3 Li and 6 Pb (Pb–O–Pb 113 to 124°). Through its 6 O, Pb2 shares a face with 1 Mn, edges with 3 Li, and corners with 6 Pb (Pb–O–Pb 113 to 124°) and 3 Mn. Through its 6 O, Mn shares a face with 1 Pb, edges with 3 Pb, and corners with 6 Li and 3 Pb.", "The formation energy is relative to bcc Li, fcc Pb, antiferromagnetic δ-Mn (lower in r²SCAN than its usual form) and O₂ molecules.", "Its electrons could fill whole bands, but these overlap the next by at least 0.88 eV."]}, "run_times": {"relaxation_and_ground_state": ["The learned potential PET-OMat, first guess at the structure, which DFT may not use (10 atoms): 10 s on 4 vCPUs (AMD EPYC).", "r²SCAN single point, 5 runs (10 atoms): from 10 s (6×6×6 k-mesh, light settings) to 15 s (6×6×6 k-mesh, spin-polarised, light settings) on 4 vCPUs, summing to 61 s.", "r²SCAN single point, 12 runs (spin-polarised): from 7 s (20 atoms, 108 k-points, light settings) to 2.7 min (40 atoms, 256 k-points) on 16 vCPUs, summing to 6.3 min.", "r²SCAN relaxation, 4 runs (spin-polarised): from 10 s (10 atoms, 5×5×5 k-mesh, 8 steps) to 93 s (40 atoms, 84 k-points, 8 steps) on 16 vCPUs, summing to 2.5 min.", "r²SCAN single point with band energies, 3 runs (10 atoms, 1,024 k-points, spin-polarised): from 15 s (bands at 33 k-points) to 49 s (bands at 30 k-points) on 16 vCPUs, summing to 88 s.", "r²SCAN single point with density of states (10 atoms, 196 k-points, 1,568-point k-mesh for the density of states, spin-polarised): 25 s on 16 vCPUs (Intel Xeon).", "r²SCAN+SOC single point with density of states (10 atoms, 196 k-points, 1,568-point k-mesh for the density of states): 56 s on 16 vCPUs (AMD EPYC).", "Together these used 3.2 vCPU-hours."]}}